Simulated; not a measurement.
{"formula": "Sr5In", "space_group": "Cmmm", "property": "electric field gradients and quadrupole couplings", "method": {"name": "r²SCAN", "program": "dft", "known_error": "These runs use the DFT code's usual PAW data, as the ground state did."}, "notes": ["The gradients are for atoms at rest. Vzz is the tensor's principal value of largest size. A coupling is the size of eQVzz/h, for the isotope's tabulated quadrupole moment Q (Stone, IAEA, INDC(NDS)-0833, 2021). A site's number counts its element's sites in the structure's order.", "Spin–orbit coupling is left out, which can move the gradients at and beside In. In our tests it moved some heavy elements' by next to nothing, and Bi's in Bi₂Se₃ by over half.", "The gradients are those of the magnetic state, whose order, uneven filling of the orbitals or slight distortion can give a site a gradient or an asymmetry that the structure's symmetry forbids. Where it makes a site's atoms differ, the largest is given. An NQR line leaves out the hyperfine field of that order, which would split it."], "caution": "Some of these results are doubtful; see the notes after them.", "values": {"sites": {"Sr1": {"Vzz_1e21_V_per_m2": 1.3, "asymmetry": 0.14, "isotope": "87Sr", "quadrupole_coupling_size_MHz": 9.61, "highest_NQR_line_MHz": 1.6}, "Sr2": {"Vzz_1e21_V_per_m2": 1.22, "asymmetry": 0.24, "isotope": "87Sr", "quadrupole_coupling_size_MHz": 9.02, "highest_NQR_line_MHz": 1.5}, "Sr3": {"Vzz_1e21_V_per_m2": 1.81, "asymmetry": 0.72, "isotope": "87Sr", "quadrupole_coupling_size_MHz": 13.4, "highest_NQR_line_MHz": 2.13}, "In": {"Vzz_1e21_V_per_m2": 8.43, "asymmetry": 0.39, "Vzz_axis": "along b", "isotope": "115In", "quadrupole_coupling_size_MHz": 157, "highest_NQR_line_MHz": 25.9}}}, "structure": {"cell": {"a": 5.73, "b": 16.19, "c": 5.862}, "sites": [["Sr", "2a", 0, 0, 0], ["Sr", "4i", 0, 0.3459, 0], ["Sr", "4j", 0, 0.1469, 0.5], ["In", "2c", 0.5, 0, 0.5]], "relaxed_in": "r²SCAN", "starting_structure": "a calculated one from the Alexandria database"}, "ground_state": {"method": "r²SCAN", "program": "dft", "energy_above_hull_meV_per_atom": null, "magnetic_order": "antiferromagnetic"}, "notes_on_the_results": {"notes": ["At Sr1, Sr2 and Sr3, a coarser mesh of k-points may change the gradient by up to a quarter, or by 0.04 × 10²¹ V/m² where it is small.", "The remaining notes are on the crystal's structure and ground state.", "Only some starts reach its moments, and DFT often gives such a metal moments that the real one lacks, so this one's may not be real.", "We don't give the energy above the hull, which is in doubt."]}, "run_times": {"this_property": ["r²SCAN single point with electric field gradients (12 atoms, 378 k-points, spin-polarised): 75 s on 16 vCPUs (Intel Xeon).", "r²SCAN single point with electric field gradients on a coarser k-mesh as a check (12 atoms, 196 k-points, spin-polarised): 3.6 min on 4 vCPUs (Intel Xeon).", "Together these used 35 vCPU-minutes."]}}